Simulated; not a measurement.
{"material": "amorphous SiO₂/largely crystalline HfO₂ with an oxide layer of 50% Sm and 50% V", "family": "dipole layers between amorphous silica and largely crystalline hafnia", "design": {"dopant": "Sm", "codopant": "V", "share": 50}, "added_cations_1e14_per_cm2": {"Sm": 3.63, "V": 3.63}, "method": "Learned potentials made this structure. NEP89 quenched the two films, and PET-MAD relaxed them, and then, with every mass set to 25 u, melted the middle of the stack at 5000 K, held it at 3200 K for 4.5 ps, cooled it to 1400 K in 9 ps and then to 100 K, and relaxed it. r²SCAN in our DFT code at 500 eV (PAW, Γ point, dipole correction) then relaxed it for up to 12 steps, towards 0.12 eV/Å. Atoms tagged 0 stayed where the potentials put them, and those tagged 2 moved as one body. The undoped stacks' and crystalline oxides' values were calculated beforehand in our DFT code, with the same PAW files. A threshold shift is the vacuum step of a blank, which is the same stack with a layer of HfO₂, less this stack's. The learned potential is poor for open 4f shells, so it melted Y in place of Sm, and only the DFT relaxation tells the two apart. There Sm is trivalent, with its 4f electrons held in the core, so their levels are left out of the gap.", "check_against_measurements": "This method missed its check: for six elements, differences between mean shifts were 0.32 V off, where 0.25 was allowed and predicting no change gives 0.44. That supports a large change's direction, and not its size. The other quantities are unchecked. No measured shift was compared for Sm. No measured shift was compared for V.", "limits": "There is no silicon channel, gate metal or fixed charge, and the layer was put at the interface by hand. The potentials have no explicit long-range electrostatics. PET-MAD's energies favour large dipoles more than r²SCAN's do, so it probably exaggerates differences between layers. The slab's free faces can set its gap. The melt's height is fixed by an assumed volume for each oxide, which the added thickness mostly repeats.", "note": "This is one small glass. Its step scatters from glass to glass by 0.6 to 1.2 V, depending on the layer, so only the mean of many is a prediction. A state's shares are as our DFT code divides it among the atoms, and another division would give other shares.", "caution": "Some of these results are doubtful; see the notes after them.", "zero_of_the_shifts": "The blank only adds HfO₂ to HfO₂, which should shift nothing, yet its vacuum step lies 0.26 ± 0.05 V from that of the stack with no layer, for an unknown cause. So the zero of these shifts is unsure by about that much, and those from the blank were mostly more negative than the measured ones. This layer's mean shift is negative from the blank and positive from the stack with no layer, so the calculation doesn't show which way it moves a threshold.", "threshold_shift_of_all_cells_V": {"mean": -0.241, "standard_error": 0.066, "cells": 127, "mean_from_the_stack_with_no_layer": 0.026}, "r2SCAN": {"vacuum_step_hafnia_less_silica_eV": -1.898, "slab_gap_eV": 2.121, "highest_filled_state_shares": {"O": 0.92, "Si": 0.0, "Hf": 0.0, "V": 0.01, "Sm": 0.06}, "lowest_empty_state_shares": {"O": 0.24, "Si": 0.0, "Hf": 0.02, "V": 0.73, "Sm": 0.01}, "threshold_shift_V": 0.208, "largest_force_left_eV_per_angstrom": 1.574, "dopants": {"Sm": {"effective_coordination_number": 5.02, "oxygen_bond_angstrom": 2.305, "share_of_its_oxygens_on_Si": 0.26, "share_of_its_oxygens_on_Hf": 0.32}, "V": {"effective_coordination_number": 3.73, "oxygen_bond_angstrom": 1.709, "share_of_its_oxygens_on_Si": 0.07, "share_of_its_oxygens_on_Hf": 0.4}}, "Si_O_Si_bridges": 46, "oxygens_on_one_Si": 4, "O_O_bonds": 0}, "structure_from_the_learned_potentials": {"cell_angstrom": [10.5, 10.5, 30.0], "elements": "O O O O O O O O O Si O O Si Si O Si Si Si O O O O O O O Si O O O O O Si O O O O O O O O O O Si Si Si O Si O O O Si O O O Si Si O O Si Si Si O Si O Si Si O O Si O Si Si O Hf O O O O O O O Hf Hf O O O Hf Hf O Hf O O O Hf Hf O Hf O O O Hf O O O O O O Hf O O O O Hf O O Hf O Hf Hf O O O O Hf O Hf O O O O O Hf O Hf Hf O Hf Hf O Hf O Hf O O O O O V O O O O Sm Sm O O Sm O O O O V O V Sm O O V", "tags": "100100010010101110101101110110001101111000110010000000101110111110110000222121121221112121122211111112121211212221111122122112111222221221222122111111111111111111111111", "positions_angstrom": [[2.479, 2.416, 10.396], [7.977, 2.748, 7.026], [0.426, 9.484, 7.608], [2.153, 9.566, 16.94], [2.584, 2.646, 5.898], [4.185, 0.449, 6.359], [9.515, 9.741, 5.421], [1.653, 5.654, 10.086], [2.039, 4.202, 7.924], [7.746, 1.691, 8.221], [9.1, 4.227, 14.423], [6.371, 1.012, 7.764], [2.376, 0.98, 9.669], [0.568, 9.525, 5.982], [7.944, 5.594, 12.628], [5.296, 4.997, 9.835], [1.516, 5.387, 11.693], [9.56, 9.828, 8.396], [6.521, 10.422, 10.323], [1.297, 8.131, 5.484], [8.37, 6.308, 10.248], [3.79, 0.228, 9.928], [8.597, 4.931, 5.784], [0.241, 9.05, 12.295], [7.654, 2.153, 9.773], [9.417, 5.27, 13.268], [0.085, 3.268, 6.396], [7.124, 8.054, 11.993], [5.841, 6.02, 10.982], [8.351, 9.051, 7.64], [9.152, 0.88, 8.226], [5.559, 10.349, 7.017], [4.136, 1.946, 12.422], [9.441, 9.27, 14.79], [2.138, 6.81, 7.66], [1.099, 0.261, 10.409], [9.66, 9.178, 9.856], [6.823, 1.715, 12.236], [0.038, 4.835, 12.144], [9.245, 4.48, 8.368], [2.243, 1.184, 8.05], [7.773, 6.522, 7.735], [0.673, 7.82, 13.302], [5.596, 8.573, 12.377], [9.147, 3.828, 6.86], [1.614, 5.299, 5.601], [3.527, 3.084, 11.437], [8.038, 7.598, 5.398], [1.598, 0.23, 5.648], [6.657, 4.666, 8.995], [1.607, 3.85, 6.406], [4.051, 5.562, 8.918], [10.165, 6.702, 6.764], [6.602, 9.758, 5.877], [7.544, 1.041, 10.961], [1.216, 6.734, 6.325], [9.957, 6.769, 13.827], [5.444, 10.088, 12.956], [5.088, 9.759, 9.833], [2.69, 1.112, 6.481], [7.314, 6.524, 11.474], [1.667, 6.82, 12.456], [10.291, 10.024, 11.085], [4.814, 8.587, 10.924], [5.468, 1.225, 13.07], [8.066, 5.465, 8.916], [4.778, 3.668, 10.586], [9.038, 0.536, 11.443], [8.619, 6.443, 6.362], [5.19, 9.317, 8.249], [2.451, 5.576, 8.672], [8.099, 9.102, 6.028], [5.613, 4.036, 22.784], [4.143, 7.536, 24.172], [2.847, 2.289, 24.547], [1.784, 5.748, 20.797], [5.29, 9.286, 24.597], [4.396, 4.362, 18.837], [6.47, 0.746, 19.203], [8.142, 4.037, 22.594], [5.92, 4.844, 14.719], [6.729, 5.786, 23.075], [1.478, 2.289, 23.072], [1.721, 2.37, 20.918], [4.559, 7.493, 18.879], [9.747, 4.279, 19.258], [1.48, 9.288, 23.069], [0.652, 5.715, 18.829], [0.041, 2.286, 24.598], [3.015, 0.453, 20.416], [7.04, 7.514, 18.977], [2.848, 9.291, 24.544], [2.846, 5.792, 24.546], [4.143, 0.536, 24.174], [8.193, 3.892, 20.501], [4.164, 2.181, 20.297], [3.089, 4.048, 20.439], [1.782, 3.921, 18.835], [2.282, 4.11, 15.834], [6.848, 4.091, 18.988], [5.73, 9.252, 19.089], [2.893, 7.538, 22.587], [9.406, 9.513, 20.335], [5.288, 5.785, 24.597], [4.578, 9.968, 15.946], [8.097, 5.789, 24.551], [6.94, 2.368, 20.996], [5.412, 2.551, 18.696], [0.363, 4.038, 22.785], [6.944, 9.318, 20.876], [0.364, 7.538, 22.784], [0.041, 9.288, 24.597], [9.394, 7.537, 24.177], [7.138, 9.754, 17.338], [9.466, 2.224, 20.765], [5.718, 5.85, 19.386], [7.26, 5.804, 20.912], [0.496, 9.081, 19.134], [4.142, 4.035, 24.175], [8.143, 0.538, 22.592], [9.953, 7.124, 19.648], [8.099, 2.289, 24.552], [8.144, 7.536, 22.593], [0.364, 2.369, 19.263], [1.909, 7.518, 18.807], [6.73, 2.288, 23.077], [1.326, 0.494, 19.204], [4.391, 5.826, 20.878], [1.769, 9.157, 20.924], [2.892, 0.538, 22.588], [5.615, 0.538, 22.785], [9.395, 0.536, 24.176], [0.364, 0.538, 22.781], [1.478, 5.789, 23.071], [3.182, 7.546, 20.466], [5.289, 2.286, 24.602], [6.731, 9.287, 23.074], [8.113, 0.674, 20.457], [5.617, 7.536, 22.784], [9.393, 4.037, 24.178], [8.098, 9.29, 24.55], [8.293, 7.73, 20.508], [2.89, 4.038, 22.59], [0.04, 5.788, 24.599], [5.098, 7.48, 13.475], [4.301, 9.319, 20.675], [4.065, 10.452, 18.523], [7.781, 0.832, 17.281], [6.666, 2.21, 17.063], [1.429, 8.331, 14.634], [10.089, 9.123, 17.401], [8.99, 1.163, 18.581], [2.32, 7.399, 16.389], [9.095, 7.665, 15.95], [3.769, 2.158, 17.409], [8.677, 1.169, 15.9], [0.271, 10.47, 15.776], [2.369, 1.266, 15.544], [2.688, 4.317, 12.117], [6.972, 7.106, 15.656], [5.736, 1.772, 14.522], [2.226, 2.709, 16.588], [0.44, 6.306, 16.963], [5.593, 6.485, 14.925], [7.292, 3.093, 15.013], [4.292, 6.612, 16.01], [0.626, 2.257, 17.186], [3.47, 0.206, 16.787]]}, "structure_after_r2SCAN": {"cell_angstrom": [10.5, 10.5, 30.0], "elements": "O O O O O O O O O Si O O Si Si O Si Si Si O O O O O O O Si O O O O O Si O O O O O O O O O O Si Si Si O Si O O O Si O O O Si Si O O Si Si Si O Si O Si Si O O Si O Si Si O Hf O O O O O O O Hf Hf O O O Hf Hf O Hf O O O Hf Hf O Hf O O O Hf O O O O O O Hf O O O O Hf O O Hf O Hf Hf O O O O Hf O Hf O O O O O Hf O Hf Hf O Hf Hf O Hf O Hf O O O O O V O O O O Sm Sm O O Sm O O O O V O V Sm O O V", "tags": "100100010010101110101101110110001101111000110010000000101110111110110000222121121221112121122211111112121211212221111122122112111222221221222122111111111111111111111111", "positions_angstrom": [[2.406, 2.454, 10.352], [7.977, 2.748, 7.026], [0.426, 9.484, 7.608], [1.519, 10.679, 16.741], [2.584, 2.646, 5.898], [4.185, 0.449, 6.359], [9.515, 9.741, 5.421], [1.65, 5.67, 10.068], [2.039, 4.202, 7.924], [7.746, 1.691, 8.221], [9.266, 4.277, 14.39], [6.371, 1.012, 7.764], [2.357, 0.997, 9.655], [0.568, 9.525, 5.982], [7.943, 5.548, 12.693], [5.287, 4.974, 9.82], [1.573, 5.41, 11.668], [9.56, 9.828, 8.396], [6.522, 10.47, 10.332], [1.297, 8.131, 5.484], [8.301, 6.293, 10.29], [3.789, 0.278, 9.921], [8.597, 4.931, 5.784], [0.284, 9.021, 12.166], [7.655, 2.199, 9.754], [9.517, 5.358, 13.258], [0.085, 3.268, 6.396], [7.027, 7.982, 12.123], [5.797, 5.941, 11.049], [8.351, 9.051, 7.64], [9.152, 0.88, 8.226], [5.559, 10.349, 7.017], [4.086, 1.915, 12.316], [9.516, 10.226, 14.375], [2.138, 6.81, 7.66], [1.071, 0.288, 10.363], [9.626, 9.188, 9.854], [6.818, 1.857, 12.196], [0.085, 4.9, 12.108], [9.245, 4.48, 8.368], [2.243, 1.184, 8.05], [7.773, 6.522, 7.735], [0.788, 7.856, 13.184], [5.563, 8.717, 12.399], [9.147, 3.828, 6.86], [1.614, 5.299, 5.601], [3.496, 3.078, 11.364], [8.038, 7.598, 5.398], [1.598, 0.23, 5.648], [6.657, 4.666, 8.995], [1.607, 3.85, 6.406], [4.051, 5.562, 8.918], [10.165, 6.702, 6.764], [6.602, 9.758, 5.877], [7.543, 1.106, 10.955], [1.216, 6.734, 6.325], [9.972, 6.91, 13.675], [5.551, 10.237, 12.951], [5.088, 9.819, 9.822], [2.69, 1.112, 6.481], [7.255, 6.483, 11.528], [1.792, 6.838, 12.409], [10.277, 10.057, 11.056], [4.82, 8.66, 10.939], [5.455, 1.363, 13.026], [8.066, 5.465, 8.916], [4.765, 3.617, 10.512], [9.024, 0.572, 11.414], [8.619, 6.443, 6.362], [5.19, 9.317, 8.249], [2.451, 5.576, 8.672], [8.099, 9.102, 6.028], [5.058, 5.298, 22.556], [3.589, 8.799, 23.943], [2.293, 3.552, 24.318], [1.226, 7.011, 20.634], [4.735, 10.548, 24.368], [3.776, 5.525, 18.56], [5.897, 1.995, 18.968], [7.588, 5.3, 22.366], [5.642, 5.521, 14.858], [6.175, 7.048, 22.846], [0.924, 3.552, 22.843], [1.162, 3.566, 20.699], [3.868, 8.808, 18.563], [9.161, 5.511, 18.999], [0.926, 10.55, 22.841], [0.109, 6.942, 18.764], [-0.514, 3.548, 24.37], [2.4, 1.702, 20.184], [6.378, 8.785, 18.768], [2.294, 10.553, 24.315], [2.292, 7.055, 24.317], [3.588, 1.799, 23.946], [7.587, 5.158, 20.236], [3.598, 3.394, 19.998], [2.584, 5.269, 20.224], [1.207, 5.17, 18.747], [1.989, 5.183, 15.39], [6.257, 5.307, 18.7], [5.127, 10.493, 18.895], [2.339, 8.8, 22.358], [8.798, 10.744, 20.103], [4.733, 7.048, 24.368], [3.845, 10.639, 15.775], [7.543, 7.052, 24.322], [6.381, 3.624, 20.775], [4.84, 3.778, 18.376], [-0.192, 5.301, 22.556], [6.358, 10.576, 20.665], [-0.19, 8.801, 22.555], [-0.513, 10.55, 24.368], [8.839, 8.8, 23.948], [6.377, 10.919, 17.145], [8.897, 3.469, 20.48], [5.107, 7.086, 18.905], [6.686, 7.043, 20.641], [-0.128, 10.304, 18.892], [3.587, 5.298, 23.946], [7.589, 1.8, 22.364], [9.33, 8.357, 19.415], [7.545, 3.552, 24.323], [7.59, 8.799, 22.364], [-0.175, 3.616, 19.02], [1.321, 8.786, 18.689], [6.176, 3.551, 22.848], [0.722, 1.722, 18.951], [3.829, 7.087, 20.492], [1.176, 10.437, 20.718], [2.338, 1.801, 22.36], [5.06, 1.801, 22.556], [8.841, 1.799, 23.947], [-0.19, 1.8, 22.552], [0.924, 7.052, 22.842], [2.614, 8.82, 20.268], [4.735, 3.549, 24.373], [6.176, 10.55, 22.846], [7.553, 1.924, 20.226], [5.062, 8.799, 22.555], [8.838, 5.3, 23.95], [7.544, 10.553, 24.321], [7.666, 8.955, 20.27], [2.336, 5.301, 22.362], [-0.514, 7.051, 24.371], [4.864, 7.871, 13.602], [3.708, 10.592, 20.462], [3.449, 11.649, 18.242], [7.122, 1.935, 17.104], [6.125, 3.332, 16.771], [1.383, 8.486, 14.515], [9.531, 10.247, 17.139], [8.408, 2.315, 18.314], [2.319, 8.458, 16.491], [9.202, 8.554, 15.582], [3.267, 3.307, 17.054], [8.051, 2.061, 15.7], [-0.286, 11.79, 15.523], [1.92, 2.26, 15.224], [2.728, 4.331, 12.085], [7.061, 7.699, 15.48], [5.592, 2.084, 14.412], [1.811, 3.796, 16.164], [0.28, 7.358, 16.874], [5.562, 7.159, 15.103], [6.974, 3.786, 14.519], [4.518, 7.481, 16.423], [0.27, 3.527, 16.936], [2.885, 1.187, 16.518]]}, "notes_on_the_results": {"known_limit": "Where our DFT code holds a lanthanide's 4f shell in the core, it uses pslibrary's PAW files with an added f projector. That projector was set by agreement with VASP, so a repeat in VASP isn't wholly independent. "}, "run_times": ["melt and quench of 2 cells with the learned potential PET-MAD, 64 runs (168 atoms): 2,203 to 5,305 s each on 4 vCPUs (AMD EPYC, Intel Xeon).", "r²SCAN relaxation in our DFT code, 128 runs (168 atoms): 153 to 782 s each on 16 vCPUs (AMD EPYC, Intel Xeon).", "HSE06 single point in our DFT code, 4 runs (168 atoms): 536 to 917 s each on 16 vCPUs (AMD EPYC)."]}